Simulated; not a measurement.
{"formula": "Na3YSc2Te6", "space_group": "C2/m", "property": "spin–orbit splittings at the band edges", "method": {"name": "r²SCAN with spin–orbit coupling", "program": "dft", "known_error": "In our tests on 11 semiconductors with no atom heavier than tellurium, r²SCAN's split-off energies were typically 5% under the measured ones (in Carrier and Wei, arXiv:cond-mat/0403409), while its gaps are usually too narrow, and its spin splittings have had only one test against measurement (Sakano et al., arXiv:1205.3005)."}, "notes": ["The bands, and so the gap, were made self-consistent with spin–orbit coupling, with no atom moved.", "The crystal has an inversion, which with time reversal keeps every level twofold, so no band's spins are split.", "Coordinates of k are in the reciprocal axes of the conventional cell.", "The remaining notes are on the crystal's structure and ground state.", "Without spin–orbit coupling, a narrow gap in r²SCAN+rVV10 of a compound of Sb, Te, Hg or Tl can be too wide as well as too narrow.", "With spin–orbit coupling a gap in r²SCAN+rVV10 is usually too narrow, so it needn't be nearer the real one than the gap without."], "caution": "Some of these results are doubtful; see the notes after them.", "values": {"r²SCAN_gap_without_the_coupling_eV": 1.13, "r²SCAN_gap_with_the_coupling_eV": 0.84, "valence_top_at": "Γ", "conduction_bottom_at": "zone-boundary point k = (0, 1, 0)", "valence_spin_splitting_meV": 0, "valence_spin_splitting_coefficient_α_eV_Å": 0, "conduction_spin_splitting_meV": 0, "conduction_spin_splitting_coefficient_α_eV_Å": 0}, "structure": {"cell": {"a": 7.405, "b": 12.828, "c": 7.816, "beta": 108.43}, "sites": [["Na", "2a", 0, 0, 0], ["Na", "4g", 0, 0.3376, 0], ["Y", "2d", 0, 0.5, 0.5], ["Sc", "4h", 0, 0.1674, 0.5], ["Te", "4i", 0.2304, 0, 0.7266], ["Te", "8j", 0.2484, 0.3275, 0.7274]], "relaxed_in": "r²SCAN+rVV10", "starting_structure": "a calculated one from the Alexandria database"}, "ground_state": {"method": "r²SCAN+rVV10", "program": "dft", "energy_above_hull_meV_per_atom": 5, "magnetic_order": "none"}, "notes_on_the_results": {"notes": ["Without the coupling, the valence edge at Γ has three levels within 383 meV. With it, the second pair of levels there lies 231 meV lower than the first, and the third 1.08 eV lower. The closest fit to one threefold level has a split-off energy of 906 meV. That doesn't count as a value, since levels so far apart may be unrelated, and fit by chance.", "Without the coupling, the conduction edge isn't a threefold level that lies clear of the other bands, so it gets no split-off energy."]}, "run_times": {"this_property": ["r²SCAN single point, 2 runs (12 atoms): 15 s (3×3×3 k-mesh) and 40 s (5×5×5 k-mesh) on 4 vCPUs (Intel Xeon).", "r²SCAN single point with band energies (12 atoms, 3×3×3 k-mesh, bands at 69 k-points): 11 s on 16 vCPUs (Intel Xeon).", "r²SCAN single point with band energies, 2 runs (12 atoms, 3×3×3 k-mesh): 16 s (bands at 15 k-points) and 27 s (bands at 32 k-points) on 4 vCPUs (Intel Xeon).", "r²SCAN+SOC single point with band energies (12 atoms, 3×3×3 k-mesh, with a search for the band edges over many further k-points): 9 s on 16 vCPUs (AMD EPYC).", "Together these used 12 vCPU-minutes."]}}